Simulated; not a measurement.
{"formula": "K2PbP4O12", "space_group": "I-4", "property": "quasiparticle band gap", "method": {"name": "G₀W₀ from r²SCAN, without phonons or spin–orbit coupling, but for the values that name the coupling", "program": "dft", "known_error": "In our tests on nine simple compounds of Tl, Pb or Bi, G₀W₀ from r²SCAN was 0.3 eV too wide on average with spin–orbit coupling."}, "notes": ["For the gap with spin–orbit coupling, each band edge is moved as the coupling moves it in r²SCAN.", "Excitons absorb light below this gap: by some tens of meV in a covalent semiconductor, by up to several tenths of an eV in an oxide, and by 1 to 4 eV where molecular ions or separate groups, such as NO₂⁻ or VO₄³⁻, hold them.", "The DFT code gives the quasiparticle levels, and our own scripts extrapolate them in plane waves and k-points and interpolate them onto a denser mesh of k-points.", "Coordinates of k are in the reciprocal axes of the conventional cell."], "caution": "Some of these results are doubtful; see the notes after them.", "values": {"band_gap_eV": 8.34, "gap_type": "indirect", "valence_top_at": "zone-boundary point k = (0, 0, 1)", "conduction_bottom_at": "zone-boundary point k = (0.5, 0, 0.5)", "least_direct_gap_eV": 8.53, "least_direct_gap_at": "near k = (0.08, 0.06, 1)", "numerical_error_eV": 0.1, "quasiparticle_weight_at_valence_top": 0.82, "quasiparticle_weight_at_conduction_bottom": 0.86, "gap_between_the_same_states_in_r²SCAN_eV": 5.83, "gap_between_the_same_states_with_bare_exchange_eV": 14.1, "band_gap_with_spin_orbit_eV": 7.34, "gap_type_with_spin_orbit": "indirect, but nearly direct", "conduction_bottom_with_spin_orbit_at": "near k = (0.13, 0.04, 1)", "least_direct_gap_with_spin_orbit_eV": 7.36}, "structure": {"cell": {"a": 7.423, "c": 10.276}, "sites": [["K", "4e", 0, 0, 0.1729], ["Pb", "2c", 0, 0.5, 0.25], ["P", "8g", 0.1577, 0.2214, 0.5351], ["O", "8g", 0.0557, 0.8019, 0.562], ["O", "8g", 0.1105, 0.6959, 0.0381], ["O", "8g", 0.1919, 0.7578, 0.3348]], "relaxed_in": "r²SCAN", "starting_structure": "a calculated one from the Materials Cloud three-dimensional crystals database, as copied in the data set Massive Atomic Diversity"}, "ground_state": {"method": "r²SCAN", "program": "dft", "energy_above_hull_meV_per_atom": 0, "band_gap_eV": 5.82, "band_gap_with_spin_orbit_eV": 4.8, "magnetic_order": "none"}, "notes_on_the_results": {"notes": ["In r²SCAN the conduction-band bottom is at the zone-boundary point k = (0.5, 0.5, 0), where G₀W₀'s band is too near its own bottom to tell which is lower.", "On 16 k-points, with the screening and the empty bands cut off at 100 eV, G₀W₀'s gap is an unconverged 7.89 eV. Extrapolating the mesh, from 8 and 16 points, changes that by −0.04 eV. Extrapolating the basis, by runs with harder PAW files and cutoffs of up to 260 eV on a coarser mesh, and by a remainder that is fitted to higher cutoffs in small cells, changes it by +0.49 eV. The numerical error is about ±0.10 eV, mostly from the basis.", "Leaving out phonons usually makes so wide a gap wider than the real one, but G₀W₀ itself can fall short here, and the two errors then partly cancel: against measured gaps with the phonons' narrowing removed, G₀W₀ from r²SCAN was 0.3 eV too narrow in MgO and 0.9 in LiF.", "The remaining notes are on the crystal's structure and ground state.", "Learned potentials relaxed some other structures of this formula and put them higher, and DFT didn't calculate them, so one may still be lower."]}, "run_times": {"this_property": ["G₀W₀@r²SCAN quasiparticle energies with their ground state, 5 runs (19 atoms): from 18 s (4 k-points, 705 bands, 100 eV screening cutoff) to 1.7 min (4 k-points, 1,429 bands, 165 eV screening cutoff) on 4 vCPUs, summing to 4.3 min.", "G₀W₀@r²SCAN quasiparticle energies with their ground state (19 atoms, 4 k-points, 2,761 bands, 260 eV screening cutoff): 44 s on 16 vCPUs (AMD EPYC).", "r²SCAN single point with band energies, 2 runs (19 atoms, 3×3×3 k-mesh): 7 s (bands at 2 k-points) and 15 s (bands at 1 k-point) on 4 vCPUs.", "r²SCAN+SOC single point with band energies (19 atoms, 3×3×3 k-mesh, with a search for the band edges over many further k-points): 10 s on 16 vCPUs (AMD EPYC).", "Together these used 33 vCPU-minutes."]}}